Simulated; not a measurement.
{"formula": "C2H4N8O2Rb2", "space_group": "P2_1/c", "property": "relaxed structure and formation energy", "method": {"name": "r²SCAN+rVV10", "program": "dft", "known_error": "On molecular and organic crystals with hydrogen in our tests, none with a Hubbard U, it put 14 formation energies 0.1 eV per atom below their measured enthalpies, and made volumes 5% too small, on average. Its competing phases and elements may have used one too. Put on one zero, their energies agreed within 0.13 meV per atom in nine of ten, but about one magnetic run in fifty ended in another state."}, "notes": ["A learned potential took the relaxation's first steps, and DFT finished it. No distortion of lower symmetry was looked for, except any that an order of spins or orbitals brings, so the crystal may be unstable against one.", "The hull is built from a list of measured and predicted phases of these elements, in the same method. Most of those were relaxed by a learned potential and then loosely by DFT, which in a few left the potential's cell as it was.", "The formation energy leaves out zero-point energy, which matters with so much hydrogen.", "An organic compound can lie far above the hull and still keep, since its bonds change only over high barriers.", "The groups are judged by their atoms' distances, and leave out bonds to metals.", "A label such as N1 counts that element's sites, in the structure's order.", "The formation energy is relative to bcc Rb, graphite, O₂ molecules, N₂ molecules and H₂ molecules.", "Our list of phases has no other structure of this formula, so none was compared.", "The gap in r²SCAN+rVV10 is typically 20 to 30% too narrow, by our tests."], "values": {"formation_energy_eV_per_atom": -0.47, "energy_above_hull_meV_per_atom": 162, "cohesive_energy_eV_per_atom": 4.39, "band_gap_eV": 4.43, "gap_is_direct": false, "least_direct_gap_eV": 4.76, "density_g_per_cm3": 2.56, "volume_Å3_per_atom": 12.38, "magnetic_order": "none", "covalent_groups_of_non_metals_per_formula_unit": {"C2N8": 1, "H2O": 2}, "dimensions_of_bonding": 3, "is_polar": false, "nearest_neighbours_Å": {"O–H": 0.98, "N–N": 1.31, "C–N": 1.34, "Rb–O": 2.93}, "neighbours": {"Rb": "3 O (1 at 2.93, 1 at 2.95 and 1 at 2.97 Å) and 5 N at 3.02 to 3.21 Å [3 more N at 3.43 to 3.53 Å]", "C": "2 N at 1.34 Å and 1 C at 1.44 Å", "O": "2 H at 0.98 Å (105° apart) and 3 Rb (1 at 2.93, 1 at 2.95 and 1 at 2.97 Å)", "N1": "1 N at 1.33 Å, 1 C at 1.34 Å (N–N–C 105°) and 1 Rb at 3.21 Å", "N2": "1 N at 1.33 Å, 1 C at 1.34 Å (N–N–C 104°) and 2 Rb at 3.02 and 3.07 Å", "N3": "2 N at 1.31 and 1.33 Å (109° apart) and 2 Rb at 3.03 and 3.08 Å", "N4": "2 N at 1.31 and 1.33 Å (110° apart)", "H1 and H2": "1 O at 0.98 Å, facing 1 N at 1.83 to 1.85 Å (O–H···N 169 to 173°)"}, "lowest_mixture_of_other_formulas": [{"formula": "RbCON", "space_group": "R-3c", "share_of_atoms": 0.444, "formation_energy_eV_per_atom": -1.151, "structure_is_from": "our own calculations"}, {"formula": "NH3", "space_group": "P2_13", "share_of_atoms": 0.296, "formation_energy_eV_per_atom": -0.365, "structure_is_from": "the Materials Project"}, {"formula": "N2", "space_group": "P4_2/mnm", "share_of_atoms": 0.259, "formation_energy_eV_per_atom": -0.047, "structure_is_from": "the Materials Project"}], "energy_above_that_mixture_meV_per_atom": 162}, "structure": {"cell": {"a": 4.022, "b": 11.275, "c": 9.84, "beta": 92.63}, "sites": [["Rb", "4e", 0.2357, 0.0962, 0.1706], ["C", "4e", 0.0856, 0.5559, 0.994], ["O", "4e", 0.2731, 0.0903, 0.8703], ["N", "4e", 0.1039, 0.617, 0.8778], ["N", "4e", 0.2467, 0.6115, 0.0976], ["N", "4e", 0.2832, 0.7131, 0.9114], ["N", "4e", 0.3665, 0.7096, 0.042], ["H", "4e", 0.1515, 0.1059, 0.7832], ["H", "4e", 0.405, 0.1626, 0.8886]], "relaxed_in": "r²SCAN+rVV10", "before_relaxation": {"source": "a calculated one from the Materials Cloud three-dimensional crystals database, as copied in the data set Massive Atomic Diversity", "space_group": "P2_1/c", "cell": {"a": 4.089, "b": 11.242, "c": 9.906, "beta": 94.74}, "sites": [["Rb", "4e", 0.242, 0.091, 0.1678], ["C", "4e", 0.0814, 0.5567, 0.9948], ["O", "4e", 0.2779, 0.0921, 0.8686], ["N", "4e", 0.0912, 0.6192, 0.8795], ["N", "4e", 0.2438, 0.6133, 0.0992], ["N", "4e", 0.2654, 0.7163, 0.9144], ["N", "4e", 0.3544, 0.7124, 0.045], ["H", "4e", 0.1517, 0.1077, 0.7793], ["H", "4e", 0.4127, 0.1656, 0.8885]]}}, "notes_on_the_results": {"notes": ["No moments survive from a start with parallel spins.", "The band gap is indirect, from the zone-boundary point k = (0.5, 0, 0) to Γ. The least direct gap lies at the zone-boundary point k = (0.5, 0, 0). Here k is in the reciprocal axes of the conventional cell."]}, "run_times": {"relaxation_and_ground_state": ["The learned potential PET-MAD, first guess at the structure, which DFT may not use (36 atoms): 19 s on 4 vCPUs (AMD EPYC).", "r²SCAN+rVV10 single point, 2 runs (36 atoms): 10 s (20 k-points, spin-polarised) and 14 s (84 k-points) on 16 vCPUs (AMD EPYC).", "r²SCAN+rVV10 relaxation (36 atoms, 20 k-points, 10 steps): 21 s on 16 vCPUs (AMD EPYC).", "r²SCAN+rVV10 single point with band energies, 2 runs (36 atoms, 20 k-points): 11 s (bands at 15 k-points) and 17 s (bands at 67 k-points) on 16 vCPUs (AMD EPYC).", "Together these used 21 vCPU-minutes."]}}